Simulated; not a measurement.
{"formula": "La8Ir3PtAu4", "space_group": "R-3m", "property": "electric field gradients and quadrupole couplings", "method": {"name": "r²SCAN", "program": "dft", "known_error": "In our tests on 74 crystals, 83 quadrupole couplings of various elements lay typically 10% from the measured ones, and within 25% four times in five, though small ones can be far off."}, "notes": ["Spin–orbit coupling is left out, which can move the gradients at and beside Ir, Pt and Au. In our tests it moved some heavy elements' by next to nothing, and Bi's in Bi₂Se₃ by over half."], "caution": "Some of these results are doubtful; see the notes after them.", "values": {"sites": null}, "structure": {"cell": {"a": 8.506, "c": 21.552}, "sites": [["La", "6c", 0, 0, 0.2399], ["La", "18h", 0.1632, 0.8368, 0.0929], ["Ir", "9d", 0.5, 0, 0.5], ["Pt", "3b", 0, 0, 0.5], ["Au", "3a", 0, 0, 0], ["Au", "9e", 0.5, 0, 0]], "relaxed_in": "r²SCAN", "starting_structure": "a calculated one from the Alexandria database"}, "ground_state": {"method": "r²SCAN", "program": "dft", "energy_above_hull_meV_per_atom": 33, "magnetic_order": "none"}, "notes_on_the_results": {"notes": ["The gradients are for atoms at rest. Vzz is the tensor's principal value of largest size, in 10²¹ V/m², and η its asymmetry. C_Q is the size of eQVzz/h, for ¹⁹⁷Au, which has spin 3/2 and Q = +547 mb (Stone, IAEA, INDC(NDS)-0833, 2021). A site's number counts its element's sites in the structure's order. None is given as a value, since a gradient at Au didn't settle.", "The gradient at Au1 didn't settle, since its Vzz of about +1.96 changes by 0.72 on a coarser mesh of k-points.", "At Au2, Vzz = +2.04 at 45° to its shortest bond (to La) and η = 0.10, so ¹⁹⁷Au has C_Q = 27.0 MHz and its NQR line at 13.5 MHz. A coarser mesh of k-points changes it by 23%.", "By Löwdin's projections, Au2's d orbitals hold 9.66 electrons, and dxy + dx²−y² − (dxz + dyz)/2 − dz² is +0.02, with z along the axis of Vzz. These counts move charge from anions to cations, so they compare only between sites with like neighbours, and to about 0.03 electron. A positive imbalance makes Vzz more positive, but uneven p orbitals, which aren't counted, often outweigh it.", "Vzz at other sites: La1 −0.15, La2 −0.60, Ir −5.59, Pt −5.76. Vzz at La1 is unsure, since it changes much with the k-points.", "At another element's site that isn't called unsure, a coarser mesh of k-points may change the gradient by up to a quarter, or by 0.04 × 10²¹ V/m² where it is small."]}, "run_times": {"this_property": ["r²SCAN single point with electric field gradients, 2 runs (16 atoms, 800 eV cutoff): 64 s (6×6×6 k-mesh) and 1.9 min (432 k-points) on 16 vCPUs (AMD EPYC).", "r²SCAN single point (16 atoms, 8×8×8 k-mesh): 42 s on 16 vCPUs (AMD EPYC).", "Together these used 58 vCPU-minutes."]}}